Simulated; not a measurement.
{"formula": "La4SnGeN", "space_group": "Cmcm", "property": "magnetic ground state among collinear orders", "method": {"name": "r²SCAN", "program": "dft", "known_error": "On metals with no moment on V to Ni or in an f shell in our tests, it told rightly whether a magnet has a net moment or is an antiferromagnet in 4 of 7, gave moments to 7 of 18 that have no magnetic order, and made weak magnets' moments several times too large. Its competing phases and elements may have used any of our builds. Put on one zero, their energies agreed within 0.13 meV per atom in nine of ten, but about one magnetic run in fifty ended in another state."}, "notes": ["The moments are spins alone, and a site's is that within a sphere whose radius is about 0.4 of its atom's shortest bond.", "A label such as La1 counts that element's sites, in the structure's order.", "The values with spin–orbit coupling rest on a further run, with no atom moved and the spins started along c. All the others leave it out.", "The polarisation is averaged over about 0.1 eV."], "caution": "Some of these results are doubtful; see the notes after them.", "values": {"magnetic_order": "ferromagnetic", "kind_of_order_is_decided_in_this_method": false, "net_moment_μB_per_formula_unit": 0.42, "magnetisation_T": 0.024, "site_moments_μB": {"La1": 0.11}, "spin_polarisation_at_fermi_level_percent": 36, "with_spin_orbit": {"net_spin_moment_μB_per_formula_unit": 0.48}, "without_it_on_the_same_k_points": {"net_spin_moment_μB_per_formula_unit": 0.48}, "list_of_orders": [{"order": "parallel spins", "energy_meV_per_magnetic_atom": -9.2}, {"order": "no moments", "energy_meV_per_magnetic_atom": 0}]}, "structure": {"cell": {"a": 6.922, "b": 17.011, "c": 6.948}, "sites": [["La", "4c", 0, 0.0661, 0.25], ["La", "4c", 0, 0.4157, 0.25], ["La", "8d", 0.25, 0.25, 0], ["Sn", "4c", 0, 0.6096, 0.25], ["Ge", "4c", 0, 0.8855, 0.25], ["N", "4c", 0, 0.2722, 0.25]], "relaxed_in": "r²SCAN", "starting_structure": "a calculated one from the Alexandria database"}, "ground_state": {"method": "r²SCAN", "program": "dft", "energy_above_hull_meV_per_atom": 66}, "notes_on_the_results": {"notes": ["By their coarse meshes of k-points, the list's energies can be several meV off.", "The magnetic order is undecided, since a rougher run with opposed spins, which are slight within the atomic spheres, ended near or below parallel spins and wasn't followed up. The values are for the lowest of the other states. DFT often gives a metal weak moments that the real one lacks, so this one's may not be real.", "No state is clearly lower than this one, of those found from eight collinear starts. The list's distances and energies, per magnetic atom, are from rougher runs with fewer k-points, on the structure relaxed from parallel spins. With the full k-points, and relaxed only where that promised a gain, the best other state lies 10.6 meV per magnetic atom higher. Most of the moment lies outside the spheres of the atoms that count as magnetic, so these energies aren't couplings between those atoms' spins. One rougher run, whose opposed spins are slight within the atomic spheres, ended 1.3 meV per magnetic atom above parallel spins, and isn't counted among the other states. So parallel spins may lead by less or not at all. The atoms that count as magnetic here are 1/4 of the La."]}}